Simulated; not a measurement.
{"formula": "AmBrF", "space_group": "P4/nmm", "property": "refractive index and optical absorption", "method": {"name": "r²SCAN by independent particles, moved to HSE06's gap, without excitons, local fields, phonons or spin–orbit coupling", "program": "dft", "known_error": "In our test on PbTe, whose gap spin–orbit coupling nearly closes, this method falsely made it a solar cell of 28% efficiency."}, "notes": ["In a magnet one shift for all transitions is crude, and those within an ion's own shell, which colour many such crystals, are missing. With Am, spin–orbit coupling could lower the edge by anything from almost nothing to about 1.2 eV, and no value from this spectrum is corrected for that. If p, d or f levels of Am form a band edge, spin–orbit coupling mixes them, which can brighten a weak or forbidden transition, though not one that parity forbids, and can shrink the spread between polarisations. r²SCAN misplaces the f levels of Am, so the transitions from or to them are unreliable.", "Spin–orbit coupling, which is left out, splits a partly filled f shell, and may change the gap and this spectrum markedly.", "The onsets share the error of HSE06's gap. We have no test on such magnets, and in our tests on four magnetic dioxides of actinides HSE06 missed the measured gap by 0.3 eV on average.", "The remaining notes are on the crystal's structure and ground state.", "Nearly all the compounds of Am from which the hull is built are copies of like elements' compounds, so a missing competing phase is likelier than usual.", "In our tests against measurement, r²SCAN bound trivalent americium too weakly, by about 0.8 eV for each Am atom, and tetravalent by 0.4. So it can make americium divalent where it really isn't.", "r²SCAN puts the filled 5f levels of americium too high and the empty ones too low, so the real gap may be much wider than r²SCAN's, as it was by 1.5 to 2 eV in our tests of three dioxides.", "With spin–orbit coupling a gap in r²SCAN is usually too narrow, so it needn't be nearer the real one than the gap without.", "r²SCAN can choose the wrong magnetic order, or give one to a crystal that really has none."], "caution": "Some of these results are doubtful; see the notes after them.", "structure": {"origin_choice": 2, "cell": {"a": 4.208, "c": 7.337}, "sites": [["Am", "2c", 0.25, 0.25, 0.1964], ["Br", "2c", 0.25, 0.25, 0.6476], ["F", "2a", 0.75, 0.25, 0]], "relaxed_in": "r²SCAN", "starting_structure": "a guess, made by putting other elements into another crystal's structure, with its cell estimated from like compounds, by learned potentials and a fit to DFT's volumes"}, "values": {"refractive_index_at_long_wavelengths": 2.06, "electronic_permittivity": 4.25, "refractive_index_at_589_nm": 2.16, "refractive_index_at_589_nm_by_polarisation": {"across c": 2.19, "along c": 2.11}, "birefringence_at_long_wavelengths": 0.069, "birefringence_at_589_nm": 0.095, "abbe_number": null, "onset_of_direct_absorption_at_1_per_μm_eV": 2.71, "onset_above_band_gap_eV": 0.25, "onset_of_direct_absorption_at_10_per_μm_eV": 3.59, "direct_absorption_at_589_nm_per_μm": 0, "efficiency_of_an_ideal_solar_cell_0.5_μm_thick_by_direct_absorption_percent": 8.0}, "ground_state": {"method": "r²SCAN", "program": "dft", "energy_above_hull_meV_per_atom": 0, "magnetic_order": "antiferromagnetic"}, "notes_on_the_results": {"notes": ["Spin–orbit coupling takes much of r²SCAN's gap, so this spectrum, which lacks it, may be far from the real one.", "Every transition is moved up by 1.13 eV, which makes the least direct gap 2.51 eV, as in HSE06. The band gap in HSE06 is 2.46 eV, and without phonons nothing is absorbed between the two.", "The transition across r²SCAN's least direct gap is weak: its Kane energy 2|p|²/m is 0.01 eV, as a mean over polarisations (0.02 across c and 0.00 along c). No transition at that point up to 3.0 eV higher has a mean Kane energy of 1 eV.", "Some polarisation reaches 1 per μm at 2.65 eV, and at 2.78 eV all of them do, a spread of 0.13 eV. By axis, it is first reached at 2.69 eV across c and 2.78 eV along c.", "Up to 10 eV, the mean ε₂, smoothed by 0.1 eV, has peaks of 4.4 at 3.9 eV and 7.6 at 8.8 eV.", "The mean index rises by 0.1184 from 656 to 486 nm, for an Abbe number of 9.8, which doesn't count, since the crystal absorbs at or near those wavelengths.", "Sunlight (AM1.5G) offers 6.7 mA/cm² above the band gap of 2.46 eV, of which a film 500 nm thick on a mirror, with no reflection at its front, absorbs 4.0 by direct transitions. With only the radiative loss of a perfect absorber with that gap, a film's efficiency would be 8.0%.", "The order of its spins splits polarisations that the given structure makes alike, so the spread of the onsets is unsure, and the birefringence may owe something to that order."]}, "run_times": {"this_property": ["HSE06 single point (12 atoms, 32 k-points, spin-polarised): 2.1 min on 16 vCPUs (Intel Xeon).", "r²SCAN single point with independent-particle optics, 2 runs (12 atoms, 150 k-points, spin-polarised): 3.1 min (1 k-point for the optics, 66 empty bands) and 39 min (98 empty bands, k·p interpolation between the k-points) on 4 vCPUs (Intel Xeon).", "Together these used 3.4 vCPU-hours."]}}